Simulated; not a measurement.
{"formula": "K2AgMgF6", "space_group": "P4/mmm", "property": "magnetic ground state among collinear orders", "method": {"name": "r²SCAN", "program": "dft", "known_error": "On insulators without a U in our tests, it told rightly whether a magnet has a net moment or is an antiferromagnet in 124 of 135, missed measured ordered moments by 0.4 μB on average, and gave an order to 9 of 22 that really have none. Its competing phases and elements may have used any of our builds. Put on one zero, their energies agreed within 0.13 meV per atom in nine of ten, but about one magnetic run in fifty ended in another state."}, "notes": ["The moments are spins alone, and a site's is that within a sphere whose radius is about 0.4 of its atom's shortest bond."], "caution": "Some of these results are doubtful; see the notes after them.", "structure": {"cell": {"a": 4.104, "c": 8.66}, "sites": [["K", "2g", 0, 0, 0.2718], ["Ag", "1c", 0.5, 0.5, 0], ["Mg", "1d", 0.5, 0.5, 0.5], ["F", "2e", 0, 0.5, 0.5], ["F", "2f", 0, 0.5, 0], ["F", "2h", 0.5, 0.5, 0.2754]], "relaxed_in": "r²SCAN", "starting_structure": "a calculated one, made by putting other elements into a structure from the Materials Project or the Crystallography Open Database and relaxing it with the learned potential PET-OMat"}, "values": {"magnetic_order": "antiferromagnetic", "kind_of_order_is_decided_in_this_method": true, "net_moment_μB_per_formula_unit": 0.0, "site_moments_μB": {"Ag": [0.29, -0.29]}, "list_of_orders": [{"order": "the ground state's order (spins opposed in all of the Ag–Ag pairs at 4.11 Å and none at 8.63 Å)", "energy_meV_per_magnetic_atom": -21}, {"order": "spins opposed in all of the Ag–Ag pairs at 4.11 Å and all at 8.63 Å", "energy_meV_per_magnetic_atom": -17.8}, {"order": "no moments", "energy_meV_per_magnetic_atom": 0}]}, "ground_state": {"method": "r²SCAN", "program": "dft", "energy_above_hull_meV_per_atom": 29}, "notes_on_the_results": {"notes": ["By their coarse meshes of k-points, the list's energies can be several meV off.", "Spins are opposed in all of the Ag–Ag pairs at 4.10 Å and in none at 5.80 Å. The spins form alternating (110) layers, 2.9 Å apart. The pairs that F bridges at over 140° are Ag–F–Ag at 4.10 Å (180°), all opposed.", "This is the lowest state found from seven collinear starts. The list's distances and energies, per Ag, are from rougher runs with fewer k-points, on the structure relaxed from parallel spins. With the two compared states relaxed and with the full k-points, this state lies 16.4 meV per Ag below the state without moments.", "In r²SCAN, a gap as narrow as this crystal's is often half the real one, or less."]}}